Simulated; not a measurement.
{"formula": "Ti2RhPd5", "space_group": "Pbam", "property": "relaxed structure and formation energy", "method": {"name": "r²SCAN", "program": "dft", "known_error": "On alloys and other crystals with few anions or none in our tests, it missed measured formation enthalpies by 0.05 eV per atom and volumes by 1.5% on average. Its competing phases and elements may have used any of our builds. Put on one zero, their energies agreed within 0.13 meV per atom in nine of ten, but about one magnetic run in fifty ended in another state."}, "notes": ["A learned potential took the relaxation's first steps, and DFT finished it. No distortion of lower symmetry was looked for, except any that an order of spins or orbitals brings, so the crystal may be unstable against one.", "The hull is built from a list of measured and predicted phases of these elements, in the same method. Most of those were relaxed by a learned potential and then loosely by DFT, which in a few left the potential's cell as it was.", "In our tests the cohesive energies of 22 transition metals missed by 0.4 eV per atom on average, and a compound carries its elements' errors in proportion.", "The states at the Fermi level are averaged over about 0.1 eV.", "A label such as Pd1 counts that element's sites, in the structure's order.", "The formation energy is relative to ω-Ti (lower in r²SCAN than its usual form), fcc Rh and fcc Pd (ferromagnetic in r²SCAN, unlike the real metal; the moments lower that metal by about 10 meV per Pd atom).", "Our list of phases has no other structure of this formula, so none was compared."], "structure": {"cell": {"a": 5.514, "b": 11.024, "c": 3.848}, "sites": [["Ti", "4g", 0.2344, 0.1194, 0], ["Rh", "2b", 0, 0, 0.5], ["Pd", "2d", 0, 0.5, 0.5], ["Pd", "4g", 0.2464, 0.3745, 0], ["Pd", "4h", 0.0087, 0.7494, 0.5]], "relaxed_in": "r²SCAN", "before_relaxation": {"source": "a calculated one from the Alexandria database", "space_group": "Pbam", "cell": {"a": 5.547, "b": 11.097, "c": 3.893}, "sites": [["Ti", "4g", 0.2357, 0.1199, 0], ["Rh", "2b", 0, 0, 0.5], ["Pd", "2d", 0, 0.5, 0.5], ["Pd", "4g", 0.2468, 0.3747, 0], ["Pd", "4h", 0.0077, 0.7495, 0.5]]}}, "values": {"formation_energy_eV_per_atom": -0.655, "energy_above_hull_meV_per_atom": 5, "cohesive_energy_eV_per_atom": 5.07, "band_gap_eV": 0.0, "states_at_fermi_level_per_eV_per_atom": 0.45, "unenhanced_sommerfeld_coefficient_mJ_per_K2_per_mol_of_atoms": 1.06, "density_g_per_cm3": 10.37, "volume_Å3_per_atom": 14.62, "magnetic_order": "none", "dimensions_of_bonding": 3, "is_polar": false, "nearest_neighbours_Å": {"Ti–Rh": 2.67, "Ti–Pd": 2.69, "Pd–Pd": 2.73}, "neighbours": {"Ti": "2 Rh at 2.67 Å and 10 Pd at 2.69 to 2.82 Å [cuboctahedron]", "Rh": "4 Ti at 2.67 Å and 8 Pd (4 at 2.75 and 4 at 2.76 Å) [cuboctahedron]", "Pd1": "6 Pd (4 at 2.73 and 2 at 2.75 Å), 4 Ti at 2.75 Å and 2 Rh at 2.76 Å [cuboctahedron]", "Pd2": "4 Ti at 2.69 to 2.82 Å, 6 Pd (4 at 2.73 and 2 at 2.75 Å) and 2 Rh at 2.75 Å [cuboctahedron]", "Pd3": "7 Pd (2 at 2.73, 3 at 2.75 and 2 at 2.76 Å), 4 Ti (2 at 2.75 and 2 at 2.79 Å) and 1 Rh at 2.76 Å [cuboctahedron]"}, "shortest_distances_of_other_pairs_Å": {"Ti–Ti": 3.69, "Rh–Rh": 3.85}, "lowest_mixture_of_other_formulas": [{"formula": "TiPd3", "space_group": "P6_3/mmc", "share_of_atoms": 0.833, "formation_energy_eV_per_atom": -0.658, "structure_is_from": "the Materials Project"}, {"formula": "TiRh3", "space_group": "Pm-3m", "share_of_atoms": 0.167, "formation_energy_eV_per_atom": -0.671, "structure_is_from": "the Materials Project"}], "energy_above_that_mixture_meV_per_atom": 5}, "notes_on_the_results": {"notes": ["No lower state came from starting with parallel or opposed spins."]}, "run_times": {"relaxation_and_ground_state": ["The learned potential PET-MAD, first guess at the structure, which DFT may not use (16 atoms): 10 s on 4 vCPUs (AMD EPYC).", "r²SCAN single point, 5 runs (16 atoms): from 27 s (140 k-points, light settings) to 39 s (40 k-points, spin-polarised) on 4 vCPUs (Intel Xeon), summing to 2.6 min.", "r²SCAN single point, 9 runs: from 9 s (16 atoms, 140 k-points, spin-polarised, light settings) to 55 s (32 atoms, 96 k-points, spin-polarised, light settings) on 16 vCPUs, summing to 4.0 min.", "r²SCAN relaxation, 2 runs (16 atoms): 11 s (180 k-points, 5 steps) and 30 s (420 k-points, 4 steps) on 16 vCPUs (Intel Xeon).", "r²SCAN single point with band energies (16 atoms, 180 k-points, bands at 195 k-points): 20 s on 16 vCPUs (AMD EPYC).", "Together these used 91 vCPU-minutes."]}}